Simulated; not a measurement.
{"formula": "Y8Ge3Se4S", "space_group": "R-3m", "property": "orbital make-up of the electronic states", "method": {"name": "r²SCAN, with Löwdin's projections of the states", "program": "our DFT code", "known_error": "In our tests on 61 crystals, our DFT code and VASP agreed within 0.05 eV on a centre and 1 point on a share nine times in ten, but another choice of orbitals often changes a share by 10 to 60% of itself, and typically moves a centre by 0.1 eV, or by 0.3 for an early metal's d and 0.7 for a metal's p."}, "notes": ["Our DFT code projects the states on free atoms' orbitals, made orthogonal by Löwdin's method, and our own script averages over energy, so counts and shares are approximate.", "A shell's centre is the mean energy of the middle 80% of its filled states, over all its element's atoms, and its marks are the means around their 10% and 90% points. Its count includes its share of the bonds, so a formally empty shell has one too.", "Energies are from the Fermi level, and states are counted down to −17 eV. A shell may have gaps between its marks, so its centre is a mean and needn't be a level. Weight in a distant band can pull a mark far out, and the centre too.", "Densities of states are of both spins, and are converged to about 5%, except beside narrow peaks and in dips. Those at the Fermi level are averaged over about 0.1 eV, so beside a steep edge they take in its tail.", "The rest of the states lies in shells that aren't named, such as most elements' outer s, or in no orbital, as between the atoms. Most metals' empty p shells aren't projected on, so their neighbours' counts and shares take in part of that weight.", "The d shell of Y is wide enough to take in part of the neighbours' states, so its weight in the filled states and at the Fermi level can be too high.", "These states are calculated without spin–orbit coupling, which would split Se 4p."], "values": {"filled_shells": {"Y 4d": {"electrons_per_atom": 2.0, "centre_eV": null, "lower_mark_eV": null, "upper_mark_eV": -0.8}, "Ge 4s": {"electrons_per_atom": 1.3, "centre_eV": -8.44, "lower_mark_eV": -8.8, "upper_mark_eV": -7.4}, "Ge 4p": {"electrons_per_atom": 3.3, "centre_eV": -1.96, "lower_mark_eV": -3.3, "upper_mark_eV": -1.2}, "Se 4p": {"electrons_per_atom": 4.7, "centre_eV": -4.64, "lower_mark_eV": -5.6, "upper_mark_eV": -3.5}, "S 3p": {"electrons_per_atom": 4.7, "centre_eV": -5.07, "lower_mark_eV": -5.8, "upper_mark_eV": -4.2}}, "states_at_the_fermi_level_per_eV_per_atom": 0.22, "mean_states_per_eV_per_atom_in_ranges_from_the_fermi_level": {"−1.5 to 0 eV": 0.23, "−0.3 to 0 eV": 0.19, "0 to 0.3 eV": 0.29, "0 to 1.5 eV": 0.42}, "shares_at_the_fermi_level_percent": {"Y 4d": 81, "Ge 4p": 8, "Se 4p": 6, "S 3p": 1, "the rest": 5}, "states_at_the_fermi_level_per_eV_per_atom_of_its_element": {"Y 4d": 0.36, "Ge 4s": 0.001, "Ge 4p": 0.093, "Se 4p": 0.05, "S 3p": 0.038}}, "structure": {"cell": {"a": 8.19, "c": 20.194}, "sites": [["Y", "6c", 0, 0, 0.2457], ["Y", "18h", 0.1649, 0.8351, 0.0884], ["Ge", "9d", 0.5, 0, 0.5], ["Se", "3a", 0, 0, 0], ["Se", "9e", 0.5, 0, 0], ["S", "3b", 0, 0, 0.5]], "relaxed_in": "r²SCAN", "starting_structure": "a calculated one from the Alexandria database"}, "ground_state": {"method": "r²SCAN", "program": "our DFT code", "energy_above_hull_meV_per_atom": 4, "magnetic_order": "none"}, "notes_on_the_results": {"notes": ["Part of Y 4d lies far down, among the s bands, which pull its lower mark down to −9.2 eV, and can pull its centre too, which comes out at −3.31 eV, so neither is given as a value.", "Within 1.5 eV of the Fermi level the density of states, per eV and atom and averaged over about 0.1 eV, is highest (0.66) at the upper end of that range. Within 1.5 eV of the Fermi level it is lowest (0.075) at −0.75 eV."]}, "run_times": {"this_property": ["Our DFT code, r²SCAN single point with density of states (16 atoms, 6×6×6 k-mesh, 10×10×10 k-mesh for the density of states): 39 s on 16 vCPUs (AMD EPYC)."]}}